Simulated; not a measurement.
{"formula": "La2NiTiO6", "space_group": "P2_1/c", "property": "relaxed structure and formation energy", "method": {"name": "r²SCAN+U (U = 2.4 eV on Ni and 1.4 eV on Ti)", "program": "dft", "known_error": "On oxides and halides with a U in our tests, it missed measured formation enthalpies by 0.03 eV per atom and volumes by 1% on average. Its competing phases and elements may have used any of our builds. Put on one zero, their energies agreed within 0.13 meV per atom in nine of ten, but about one magnetic run in fifty ended in another state."}, "notes": ["A learned potential took the relaxation's first steps, and DFT finished it. No distortion of lower symmetry was looked for, except any that an order of spins or orbitals brings, so the crystal may be unstable against one.", "The hull is built from a list of measured and predicted phases of these elements, in the same method. Most of those were relaxed by a learned potential and then loosely by DFT, which in a few left the potential's cell as it was.", "The energies of the metals with a U, and of O₂, F₂ and Cl₂, each have a shift that is fitted to measured formation enthalpies.", "A label such as O1 counts that element's sites, in the structure's order.", "The formation energy is relative to double hcp La, Ni's fitted energy, Ti's fitted energy and O₂'s fitted energy.", "The relaxed crystal is itself among the listed phases, one from the Materials Project.", "Its gap is called direct or indirect in the zone of the magnetic cell, which is twice as large as the crystal's primitive cell and folds its bands.", "In our tests on oxides of divalent Mn or Ni, the gap in r²SCAN with a U was mostly too narrow, by up to 1.8 eV.", "r²SCAN+U can choose the wrong magnetic order, or give one to a crystal that really has none."], "structure": {"cell": {"a": 5.552, "b": 5.588, "c": 9.622, "beta": 125.27}, "sites": [["La", "4e", 0.2422, 0.0353, 0.7492], ["Ni", "2a", 0, 0, 0], ["Ti", "2d", 0.5, 0, 0.5], ["O", "4e", 0.1808, 0.2066, 0.4596], ["O", "4e", 0.2521, 0.72, 0.4578], ["O", "4e", 0.3348, 0.0176, 0.2571]], "relaxed_in": "r²SCAN+U (U = 2.4 eV on Ni and 1.4 eV on Ti)", "before_relaxation": {"source": "a calculated one from the Open Quantum Materials Database", "space_group": "P2_1/c", "cell": {"a": 5.532, "b": 5.557, "c": 9.58, "beta": 125.26}, "sites": [["La", "4e", 0.2425, 0.0367, 0.7493], ["Ni", "2a", 0, 0, 0], ["Ti", "2d", 0.5, 0, 0.5], ["O", "4e", 0.1774, 0.2071, 0.4587], ["O", "4e", 0.2515, 0.7167, 0.4574], ["O", "4e", 0.3343, 0.0175, 0.2553]]}}, "values": {"formation_energy_eV_per_atom": -3.25, "energy_above_hull_meV_per_atom": 0, "band_gap_eV": 3.5, "gap_is_direct": false, "least_direct_gap_eV": 3.52, "density_g_per_cm3": 6.55, "volume_Å3_per_atom": 12.18, "magnetic_order": "antiferromagnetic", "kind_of_order_is_decided_in_this_method": true, "net_moment_μB_per_formula_unit": 0.0, "dimensions_of_bonding": 3, "is_polar": false, "nearest_neighbours_Å": {"Ti–O": 1.96, "Ni–O": 2.07, "La–O": 2.4}, "neighbours": {"La": "10 O (8 at 2.40 to 2.78 and 2 at 3.13 to 3.18 Å) [2 more O at 3.33 to 3.34 Å]", "Ni": "6 O at 2.07 Å [NiO₆ octahedron]", "Ti": "6 O (4 at 1.96 and 2 at 1.97 Å) [TiO₆ octahedron]", "O1": "1 Ti at 1.96 Å, 1 Ni at 2.07 Å (Ti–O–Ni 156°) and 3 La (1 at 2.44, 1 at 2.66 and 1 at 2.77 Å)", "O2": "1 Ti at 1.97 Å, 1 Ni at 2.07 Å (Ti–O–Ni 155°) and 3 La (1 at 2.44, 1 at 2.66 and 1 at 2.78 Å)", "O3": "1 Ti at 1.96 Å, 1 Ni at 2.07 Å (Ti–O–Ni 155°) and 4 La (2 at 2.40 to 2.54 and 2 at 3.13 to 3.18 Å)"}, "shortest_distances_of_other_pairs_Å": {"La–Ni": 3.25, "La–Ti": 3.26, "La–La": 3.88, "Ni–Ti": 3.93}, "lowest_mixture_of_other_formulas": [{"formula": "La2TiO5", "space_group": "Pnma", "share_of_atoms": 0.8, "formation_energy_eV_per_atom": -3.719, "structure_is_from": "the Materials Project"}, {"formula": "NiO", "space_group": "Fm-3m", "share_of_atoms": 0.2, "formation_energy_eV_per_atom": -1.234, "structure_is_from": "the Materials Project"}], "energy_above_that_mixture_meV_per_atom": -28}, "notes_on_the_results": {"notes": ["Through its 10 O, La shares faces with 2 La, 2 Ni and 2 Ti, edges with 4 La, 2 Ni and 2 Ti, and corners with 8 La. Through its 6 O, Ni shares faces with 4 La, edges with 4 La, and corners with 6 Ti. Through its 6 O, Ti shares faces with 4 La, edges with 4 La, and corners with 6 Ni.", "Another structure of this formula, one from the Materials Project in space group Fm-3m, lies 73 meV per atom above the crystal.", "Occupations of the d shells' natural orbitals, out of 1 for each spin, with U = 2.4 eV on Ni and 1.4 eV on Ti: Ni, majority 1.00, 0.99 × 4 and minority 0.99 × 3, 0.15 × 2; Ti, 0.30 × 2, 0.18, 0.17, 0.16 in both spins."]}, "run_times": {"relaxation_and_ground_state": ["r²SCAN+U single point, 6 runs (20 atoms): from 14 s (36 k-points, light settings) to 85 s (160 k-points, spin-polarised) on 4 vCPUs, summing to 3.9 min.", "r²SCAN+U single point, 8 runs (spin-polarised): from 8 s (20 atoms, 36 k-points, light settings) to 92 s (40 atoms, 80 k-points) on 16 vCPUs, summing to 3.2 min.", "r²SCAN+U relaxation (20 atoms, 36 k-points, spin-polarised, 5 steps): 14 s on 16 vCPUs (AMD EPYC).", "r²SCAN+U single point with band energies (40 atoms, 80 k-points, bands at 62 k-points, spin-polarised): 71 s on 16 vCPUs (Intel Xeon).", "r²SCAN+U single point with band energies (40 atoms, 80 k-points, bands at 27 k-points, spin-polarised): 4 s on one H100 GPU.", "Together these used 89 vCPU-minutes and 4 s of an H100."]}}